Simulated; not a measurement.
{"formula": "ZrI2", "space_group": "P2_1/m", "property": "point defect", "of": {"defect": "O on I's site", "site": ["I", "2e", 0.9494, 0.25, 0.6466]}, "method": {"name": "DD-RSH-CAM supercell at one k-point, with the atoms held where r²SCAN+rVV10 left them after a search in PBEsol, and corrected for its size", "program": "VASP 6.6.1, with our DFT code for the band gap and the permittivities, and pydefect 0.10.1 for the correction", "known_error": "Four deep acceptors' levels were 0.4 to 1.2 eV deeper than measured."}, "notes": ["VASP then ran DD-RSH-CAM on three of the defect's structures and on the perfect cell, with the atoms held. Those are the states that were stable in r²SCAN or might become so, and the hybrid hasn't tested any other charge. The valence-band top is the perfect cell's highest level, moved by r²SCAN's step from its k-point to the true top, and the gap of 0.6 eV is DD-RSH-CAM's by our DFT code. These values leave out spin–orbit coupling, which hardly changes the ground state's gap. DD-RSH-CAM's share of exact exchange falls from 100% at short range to 7% at long range, which is the inverse of the crystal's electronic permittivity, and is half way between at 0.4 Å. Where a band edge is made of d levels whose shell isn't full, DD-RSH-CAM's gap can be far too wide: by 1 to 3 eV in the monoxides from MnO to NiO (Liu et al., 2020, J. Phys.: Condens. Matter 32, 015502). In our tests it is 0.7 eV too wide in TiO₂, whose shell is empty, and in LiCoO₂, whose cobalt has no moment, it is 6.5 eV where HSE06 gives 4.2.", "Only the nearest neighbours are listed, so longer bonds may be left out."], "caution": "Some of these results are doubtful; see the notes after them.", "values": {"host_band_gap_eV": 0.59, "stable_charges": [1, 0], "transition_levels": [{"charges": "+1/0", "above_valence_band_eV": 0.34, "below_conduction_band_eV": 0.25}]}, "structure": {"cell": {"a": 6.863, "b": 3.75, "c": 15.07, "beta": 95.69}, "sites": [["Zr", "2e", 0.1866, 0.25, 0.497], ["Zr", "2e", 0.6877, 0.25, 0.0034], ["I", "2e", 0.1032, 0.25, 0.1092], ["I", "2e", 0.3877, 0.25, 0.8533], ["I", "2e", 0.5547, 0.25, 0.3908], ["I", "2e", 0.9494, 0.25, 0.6466]], "relaxed_in": "r²SCAN+rVV10", "starting_structure": "a measured one from the Crystallography Open Database"}, "ground_state": {"method": "r²SCAN+rVV10", "program": "our DFT code", "energy_above_hull_meV_per_atom": 0, "magnetic_order": "none"}, "notes_on_the_results": {"notes": ["Those differ slightly, which adds to the error of any difference between the runs, and can by itself fail a check.", "Charges from +1 to −1 were calculated, in a supercell of 48 atoms whose images lie 10.2 Å apart. There, at one mean-value k-point, away from Γ, VASP relaxed eleven defect structures with PBEsol, and then, with r²SCAN+rVV10, the best at each charge that the defect held. A relaxation stops, often at its first step in the second functional, once it is predicted to gain under 4 meV more in the first or 8 meV in the second, and that gain is counted. One that runs out of steps may have up to 50 meV left. The size correction (after Kumagai and Oba) uses a static permittivity taken as 5 to 25 by axis. In our DFT code's perturbation theory with r²SCAN a polar vibration is too near zero in frequency to fix the permittivity, and that vibration is taken as real and very soft. That functional gives this crystal a direct gap of only 0.40 eV, so the permittivity is a rough one, from a coarse k-mesh that avoids the points of high symmetry. Of three sites it is on the one that is lowest at a charge of −1, by 0.01 and 0.38 eV in PBEsol. Its other charges were started only there, and on another site its levels may differ. Of the four sites that I has, only three were calculated.", "As the Fermi level rises through the gap, the defect's charge goes from +1 to 0. (+1/0) lies 0.34 eV above the valence-band top and 0.25 eV below the conduction-band bottom. No negative state was found to be stable in the gap (though the crossing (0/−1) lies only 0.30 eV inside the conduction band).", "Counting from the valence-band top, the study from r²SCAN+rVV10's energies, in HSE06's gap of 0.7 eV, has (+1/0) at 0.50 eV. That puts (+1/0) 0.15 eV below HSE06's conduction-band bottom.", "At a charge of 0, with one unpaired electron and 52% of the atoms' spin on two Zr, it has 3 Zr at 2.07 to 2.13 Å, where I had 3 Zr at 2.91 to 2.94 Å, and lies 1.6 Å off the site. At a charge of +1, it has 3 Zr at 2.10 Å, where I had 3 Zr at 2.91 to 2.94 Å, and lies 1.6 Å off the site.", "At a charge of −1, DD-RSH-CAM leaves a force of 0.7 eV/Å, net of any in the perfect cell, on an atom of a localised state that misses being stable by 0.30 eV, so that state might gain up to some tenths of an eV by relaxing.", "The remaining notes are on the crystal's structure and ground state.", "In r²SCAN+rVV10, a gap as narrow as this crystal's is often half the real one, or less."]}, "run_times": {"this_property": ["Our DFT code, r²SCAN DFPT permittivity and Born charges with their ground state (12 atoms, 100 k-points, further k-points of its own for the field's response): 2.9 min on 16 vCPUs (AMD EPYC).", "Our DFT code, RPA@r²SCAN dielectric matrix at one q-point with its ground state (12 atoms, 4 k-points, 1,610 empty bands, 150 eV screening cutoff): 84 s on 16 vCPUs (AMD EPYC).", "Our DFT code, DD-RSH-CAM single point (12 atoms, 40 k-points): 2.1 min on 32 vCPUs (AMD EPYC).", "Our DFT code, DD-RSH-CAM's screened stand-in single point with band energies, 3 runs (12 atoms, 40 k-points): from 3.7 min (bands at 6 k-points) to 4.4 min (bands at 9 k-points) on 32 vCPUs (AMD EPYC), summing to 12 min.", "Our DFT code, r²SCAN single point, 2 runs (12 atoms): 16 s (24 k-points) and 30 s (100 k-points) on 4 vCPUs (AMD EPYC).", "Our DFT code, r²SCAN single point with band energies (12 atoms, 60 k-points, bands at 126 k-points): 21 s on 16 vCPUs (AMD EPYC).", "Our DFT code, r²SCAN single point with band energies, 2 runs (12 atoms, 60 k-points): 29 s (bands at 24 k-points) and 29 s (bands at 15 k-points) on 4 vCPUs (AMD EPYC).", "Our DFT code, HSE06 single point with band energies, 3 runs (12 atoms, 40 k-points): from 3.2 min (bands at 9 k-points) to 3.4 min (bands at 8 k-points) on 32 vCPUs (AMD EPYC), summing to 9.8 min.", "Our DFT code, r²SCAN single point with band energies (12 atoms, 70 k-points, bands at 4 k-points): 17 s on 4 vCPUs (AMD EPYC).", "Our DFT code, r²SCAN DFPT permittivity and Born charges with their ground state (12 atoms, 24 k-points): 4.2 min on 16 vCPUs (AMD EPYC).", "Our DFT code, r²SCAN DFPT Γ-point phonons with their ground state (12 atoms, 24 k-points): 13 min on 16 vCPUs (AMD EPYC).", "pydefect, finite-size charge corrections, 12 runs: 2 to 4 s each on 4 vCPUs, summing to 28 s.", "Its runs, timed or not, include those on the perfect crystal, and the semilocal search for the defect's structures."]}}